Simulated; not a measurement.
{"formula": "CaCu2P2", "space_group": "I4/mmm", "property": "Seebeck coefficient against doping and temperature", "of": {"carriers": "holes"}, "method": {"name": "Boltzmann equation at a constant relaxation time, on r²SCAN's bands with spin–orbit coupling", "program": "The DFT code and BoltzTraP2 26.3.1", "known_error": "In our tests on six undoped semimetals at 300 K, it had the wrong sign in four, and missed the measured coefficients by 9 to 177 μV/K. In later tests with the DFT code on ScAs and WSi₂, whose bands overlap by over 1 eV, it had the right signs, and missed their small coefficients by up to 7 μV/K. Our only test on a doped crystal whose bands overlap by over 0.1 eV in r²SCAN was Cu₃SbSe₄, which is really a semiconductor, and there it missed measured coefficients by up to 340 μV/K."}, "notes": ["Each mass is that of one parabolic band with as many holes and the same conductivity or Seebeck coefficient. Those are of the holes alone, and count the undoped crystal's own among them.", "The values without an axis are for grains of all orientations side by side.", "While one sign of carrier conducts, the coefficient depends on how the relaxation time changes with energy, and not on its length. The second set of values has scattering in proportion to the density of states, which in doped crystals missed measurements by more, nearly always falling short, and sometimes had the wrong sign. Among undoped semimetals it had the measured sign in CoSi, NbP, NbAs, TaAs and ScAs, but on r²SCAN's bands not in Fe₂VAl.", "Doping only moves the Fermi level in the static crystal's bands, which is crude at 10²¹ per cm³. Phonon drag and polarons are left out, and whether the crystal can be so doped or so heated isn't calculated."], "caution": "Some of these results are doubtful; see the notes after them.", "values": {"net_doping_per_cm3": [1e+18, 1e+19, 1e+20, 1e+21], "seebeck_coefficient_microvolt_per_K": {"300 K": [-10, -10, -9, 0], "600 K": [-19, -19, -18, -3], "900 K": [-25, -25, -23, -7]}, "seebeck_coefficient_with_scattering_by_density_of_states_microvolt_per_K": {"300 K": [19, 19, 18, 16], "600 K": [30, 30, 31, 33], "900 K": [37, 37, 38, 43]}, "seebeck_coefficient_by_axis_microvolt_per_K": {"a": {"300 K": [-8, -8, -8, 0], "600 K": [-9, -9, -9, 0], "900 K": [-9, -9, -8, 2]}, "c": {"300 K": [-13, -13, -12, -2], "600 K": [-36, -36, -33, -11], "900 K": [-51, -51, -49, -24]}}, "conductivity_over_relaxation_time_1e18_per_ohm_m_s": {"300 K": [170, 170, 160, 160], "600 K": [170, 170, 170, 160], "900 K": [180, 180, 180, 180]}, "conductivity_over_relaxation_time_by_axis_1e18_per_ohm_m_s": {"a": {"300 K": [160, 160, 160, 150], "600 K": [160, 160, 160, 160], "900 K": [170, 170, 170, 170]}, "c": {"300 K": [170, 170, 170, 160], "600 K": [190, 190, 190, 170], "900 K": [210, 210, 210, 190]}}, "undoped_seebeck_coefficient_microvolt_per_K": {"300 K": -10, "600 K": -19, "900 K": -25}, "undoped_seebeck_coefficient_with_scattering_by_density_of_states_microvolt_per_K": {"300 K": 19, "600 K": 30, "900 K": 37}, "undoped_seebeck_coefficient_by_axis_microvolt_per_K": {"a": {"300 K": -8, "600 K": -9, "900 K": -9}, "c": {"300 K": -13, "600 K": -36, "900 K": -51}}, "undoped_conductivity_over_relaxation_time_1e18_per_ohm_m_s": {"300 K": 170, "600 K": 170, "900 K": 180}, "undoped_conductivity_over_relaxation_time_by_axis_1e18_per_ohm_m_s": {"a": {"300 K": 160, "600 K": 160, "900 K": 170}, "c": {"300 K": 170, "600 K": 190, "900 K": 210}}, "undoped_carriers_of_each_sign_per_cm3": {"300 K": 1.4e+21, "600 K": 1.4e+21, "900 K": 1.6e+21}, "fermi_level_below_the_valence_band_top_eV": {"300 K": [0.5, 0.5, 0.5, 0.57], "600 K": [0.51, 0.51, 0.52, 0.58], "900 K": [0.53, 0.53, 0.53, 0.59]}, "conductivity_mass_in_electron_masses": {"300 K": [0.37, 0.37, 0.37, 0.42], "600 K": [0.38, 0.38, 0.38, 0.41], "900 K": [0.39, 0.39, 0.39, 0.42]}, "seebeck_mass_in_electron_masses": {"300 K": [0.48, 0.48, 0.49, 0.79], "600 K": [0.68, 0.68, 0.69, 0.8], "900 K": [0.77, 0.77, 0.77, 0.82]}, "overlap_of_these_bands_eV": 0.79}, "structure": {"cell": {"a": 4.002, "c": 9.691}, "sites": [["Ca", "2a", 0, 0, 0], ["Cu", "4d", 0, 0.5, 0.25], ["P", "4e", 0, 0, 0.3812]], "relaxed_in": "r²SCAN", "starting_structure": "a calculated one from the Materials Project"}, "ground_state": {"method": "r²SCAN", "program": "dft", "energy_above_hull_meV_per_atom": 20, "magnetic_order": "none"}, "notes_on_the_results": {"notes": ["The undoped crystal's own electrons and holes change the coefficient by 10 μV/K or more up to 10²¹ per cm³ at 300 K, up to 10²¹ at 600 K and up to 10²¹ at 900 K, and the second set's often at heavier doping and lower temperature too. Those values, of which some even have their sign reversed, hang on the overlap, and on giving electrons and holes the same relaxation time. r²SCAN can close a real gap.", "The bands have an overlap of 0.79 eV, against an overlap of 0.81 eV without spin–orbit coupling. A narrow gap or an overlap can change much with the method, and these results with it.", "Within 0.3 eV of their top, the valence bands have maxima at a point near k = (0.24, 0, 0.99) (4 valleys) and at a point near k = (0, 0, 0.85) (2 valleys, 0.11 eV lower). Here k is in the reciprocal axes of the conventional cell. Valleys with a barrier of under 15 meV between them count as one.", "BoltzTraP2 interpolated the bands from 820 k-points that symmetry leaves distinct, and misses further points in and around the overlap by about 2 meV.", "If the real crystal has a gap, even HSE06 may leave it too narrow or closed, since the structure was relaxed without one, which can move the bonds that set it.", "The undoped values hang on the overlap, and the coefficient above all on the assumption that electrons and holes have the same relaxation time. At 300, 600 and 900 K the two sets disagree even in its sign, so the bands alone don't settle it.", "No doping that was calculated gives the coefficient the carriers' own sign, so they have no power factor."]}, "run_times": {"this_property": ["r²SCAN+SOC single point with band energies, 4 runs (5 atoms, 600 k-points): from 16 s (bands at 60 k-points) to 20 s (bands at 282 k-points) on 16 vCPUs (AMD EPYC), summing to 69 s.", "BoltzTraP2, band interpolation and Boltzmann transport (5 atoms, 5 bands, 820 irreducible k-points): 48 s on 4 vCPUs (AMD EPYC).", "BoltzTraP2, band interpolation and search for valleys (5 atoms, 5 bands, 820 irreducible k-points): 42 s on 4 vCPUs (AMD EPYC).", "Together these used 24 vCPU-minutes."]}}